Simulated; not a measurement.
{"formula": "CrNiB3", "space_group": "Cmcm", "property": "surface energy and work function", "of": {"face": "(1 0 0)", "termination": "CrNiB3, with CrNiB3 at 1.52 Å beneath it as cut"}, "method": {"name": "r²SCAN on a slab", "program": "dft", "known_error": "In our r²SCAN tests on four faces of Fe and Ni, work functions were 0.25 to 1.0 eV too low, and Fe's mean surface energy matched measurement; other magnets' are untested."}, "notes": ["The slab was started in the crystal's magnetic order, and no other was tried at the face.", "The surface stress is rough: in our test on one face of a metal, it went from 0.8 to 1.9 N/m with the mesh and the thickness.", "The moments are sizes, for each element's outermost atoms, however deep those lie. Each is within a sphere whose radius is about 0.4 of its atom's shortest bond, so a change in that bond at the face changes the value by that alone.", "The cut breaks 46.5 Cr–B (2.27 to 2.34 Å), 23.3 Ni–B (2.12 to 2.19 Å), 7.8 Cr–Cr (3.03 Å) and 7.8 Ni–Ni (2.60 Å) bonds per nm², for the two new faces together.", "The slab is bare and stoichiometric. A learned potential (PET-OMat) chose its cut and starting positions, from which r²SCAN relaxed it. A reconstruction may have been missed, and no other thickness was tried.", "The remaining notes are on the crystal's structure and ground state.", "r²SCAN puts the magnetic metals Cr, Fe and Co too low in energy beside many of their compounds, so one that has been made can seem unstable, most of all where that element is among its competing phases.", "r²SCAN can give a metal moments that are too large, or that the real one lacks, and can choose the wrong order."], "structure": {"cell": {"a": 3.032, "b": 17.439, "c": 2.959}, "sites": [["Cr", "4c", 0, 0.0719, 0.25], ["Ni", "4c", 0, 0.7932, 0.25], ["B", "4c", 0, 0.3778, 0.25], ["B", "4c", 0, 0.4751, 0.25], ["B", "4c", 0, 0.6744, 0.25]], "relaxed_in": "r²SCAN", "starting_structure": "a calculated one, made by putting other elements into a structure from the Materials Project or the Crystallography Open Database and relaxing it with the learned potential PET-OMat", "slab": {"atoms": 80, "thickness_A": 12.1, "surface_cell": {"a": 2.96, "b": 17.44, "gamma": 90.0}}}, "values": {"surface_energy_J_per_m2": 2.82, "work_function_eV": 5.12, "tensile_surface_stress_averaged_over_directions_N_per_m": -0.4, "outer_atoms_move_out_from_slab_middle_A": {"Cr": -0.02, "Ni": -0.24, "B": {"least": -0.16, "greatest": 0.01}}, "moment_within_spheres_of_topmost_atoms_μB": {"Cr": 2.83}, "their_moment_within_spheres_in_the_crystal_μB": {"Cr": 1.75}}, "ground_state": {"method": "r²SCAN", "program": "dft", "energy_above_hull_meV_per_atom": 6, "magnetic_order": "antiferromagnetic"}, "run_times": {"this_property": ["The learned potential PET-OMat, first guess at the structure, which DFT may not use (20 atoms): 9 s on 4 vCPUs (Intel Xeon).", "The learned potential PET-OMat, screening and relaxations of candidate slabs, 5 runs: from 39 s (at most 96 atoms, 1 face) to 4.0 min (at most 170 atoms, 8 faces) on 16 vCPUs, summing to 8.2 min.", "r²SCAN relaxation in a fixed cell, 4 runs (spin-polarised, cell with vacuum): from 19 s (20 atoms, 156 k-points, 4 steps) to 3.4 min (80 atoms, 39 k-points, 6 steps) on 16 vCPUs, summing to 7.5 min.", "r²SCAN single point, 7 runs (spin-polarised): from 28 s (20 atoms, 1,368 k-points) to 2.9 min (80 atoms, 76 k-points, cell with vacuum) on 16 vCPUs, summing to 9.2 min.", "Together these used 6.6 vCPU-hours.", "These runs were for 4 cuts of its faces together."]}}